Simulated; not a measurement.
{"formula": "Sc2CuSb", "space_group": "Amm2", "property": "optical response and colour of a metal", "method": {"name": "r²SCAN", "program": "dft", "known_error": "In our tests on 21 metals, its reflectance near 633 nm missed the measured one by 4 percentage points in the median, but by 19 to 28 in copper, TiN and AuAl₂, and in an earlier test by 38 in VN."}, "notes": ["The spectrum is that of independent particles, without local fields or spin–orbit coupling. The free electrons' damping isn't calculated, but taken as 0.1 eV. The transitions between bands are smeared by 0.1 eV, and their lifetimes, which would smooth peaks and dips, are left out.", "A reflectance is a flat surface's at normal incidence, and the colour is that of its mirror reflection in daylight. They and ε are means over polarisations. The film is free-standing and has that mean ε, and the sunlight is AM1.5G. The sphere is far smaller than the wavelength, and a value for a range is a mean over photon energy. The dip is the lowest clear local minimum from 390 to 750 nm, and its place is only rough.", "r²SCAN puts the filled d bands of Cu too high, so any transitions from them begin too low, in a true metal by some tenths of an eV. These are the figures of the magnetic order that is given, and can change much with that order. The plasma energy and colour can be far off if the moments are false.", "The lowest plasmon is taken as the first energy at which ε₁ rises through zero with an ε₂ under 2, or under 5 if that zero is sharp. The strongest peak of energy loss can lie far higher. Over 8 eV ε₁ often grazes zero, so the plasmon can be many eV wide, and another zero could have counted. Its energy hasn't been tested against measurement."], "caution": "The crystal's structure or ground state is in some doubt; see the notes after the results.", "values": {"unscreened_plasma_energy_of_free_electrons_eV": 3.05, "least_unscreened_plasma_energy_over_polarisations_eV": 2.53, "polarisation_of_plasmon_and_onset": "along b", "lowest_plasmon_eV": 14.68, "interband_onset_eV": null, "reflectance_percent": {"450 nm": 44, "550 nm": 44, "633 nm": 40, "650 nm": 40}, "permittivity_at_633_nm": {"ε1": 7.0, "ε2": 12}, "dip_in_reflectance": {"wavelength_nm": 650, "reflectance_percent": 40}, "interband_ε2": {"0.5 eV": 31, "0.75 eV": 19, "1 eV": 15, "1.25 eV": 18, "1.5 eV": 16, "2 eV": 12, "3 eV": 11, "5 eV": 11}, "colour_CIELAB": {"L*": 72, "a*": -4, "b*": -1, "C*": 4}, "sunlight_absorbed_by_an_opaque_piece_percent": 54, "daylight_through_a_10_nm_film_percent": 30, "width_of_hyperbolic_range_eV": 0.0, "absorption_of_a_small_sphere_in_water_um2_per_um3": {"400 to 700 nm": 16, "700 to 1350 nm": 7.0}, "mean_interband_ε2_from_800_to_2500_nm": 18}, "structure": {"cell": {"a": 4, "b": 3.94, "c": 10.535}, "sites": [["Sc", "2a", 0, 0, 0], ["Sc", "2b", 0.5, 0, 0.2954], ["Cu", "2a", 0, 0, 0.7415], ["Sb", "2b", 0.5, 0, 0.5778]], "relaxed_in": "r²SCAN", "starting_structure": "a calculated one from the Alexandria database"}, "ground_state": {"method": "r²SCAN", "program": "dft", "energy_above_hull_meV_per_atom": 88, "magnetic_order": "ferromagnetic", "kind_of_order_is_decided_in_this_method": false}, "notes_on_the_results": {"notes": ["The free electrons' plasma energy is 3.05 eV (3.2 along a, 3.4 along b and 2.5 along c). The plasmon is given for light polarised along b, where the crystal conducts best. That polarisation's ε₁ first rises through zero at 0.93 eV, but with an ε₂ of 15 that is too damped to count as a plasmon. The lowest zero that is sharp, or has little loss, is the plasmon at 14.68 eV.", "Up to 8 eV, the mean ε₂ of the transitions between bands has local peaks of 16 at 2.4 eV and 12 at 5.2 eV. For light polarised along b, the ε₂ of the transitions between bands is already over 1 at 0.3 eV, the lowest energy that is looked at, so no onset is given. A clear window, in which it stays under 1 just above the plasmon, is looked for only where the plasmon lies under 5 eV.", "At 633 nm, depending on the polarisation, it reflects 42% along a, 40% along b and 38% along c, a contrast of 4 points.", "The absorption of a small sphere of it in water has no strong, clear peak between 0.5 and 5 eV, but rises to 40 μm² per μm³ by 5 eV. The sphere's plasmon needs ε₁ near −3.5 and a small ε₂.", "From 3.57 eV to 3.88 eV, ε₁ is negative for one polarisation and positive for another, and that is the widest of several such stretches. But to count as hyperbolic it has to be larger in size than ε₂ in both, and no such range is 0.05 eV wide. Within that stretch it comes nearest at 3.80 eV, where ε is −0.16 + 9.4i along a, 4.0 + 8.7i along b and 3.5 + 8.7i along c.", "The remaining notes are on the crystal's structure and ground state.", "The magnetic order is undecided, since the lowest states are too close to rank with confidence. DFT often gives a metal weak moments that the real one lacks, so this one's may not be real."]}, "run_times": {"this_property": ["r²SCAN single point with independent-particle optics (4 atoms, 3,024 k-points, 1,512-point k-mesh for the optics, 65 bands, k·p interpolation between the k-points, spin-polarised): 65 s on 16 vCPUs (AMD EPYC)."]}}